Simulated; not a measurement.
{"series": "XPS lines: interstitial H beside site 208 in a stack of SiO₂ on Si(001) (model 3), and in stacks of the same bonding, by the channel's share of Ge", "what_changes": "the channel's share of Ge. The atom with the hole differs too, as each member says", "about": "These values are gathered from the members' own records, and the series may have further members that aren't given here. A pair of members is compared in the methods that have both. The methods disagree on it if two put it in opposite orders, each by more than any stated margin, and it's otherwise too close to tell if one is within that margin. Signs are counted likewise. A percentage is null where the mean size is within the margin. Agreement between methods doesn't show that they're right.", "quantities": [{"quantity": "the change that the defect makes in an atom's O 1s binding energy, in eV, with the defect in charge +1", "methods_and_checks": [{"for": ["0%: interstitial H, 0.5 Å into the amorphous SiO₂ from interface 1: O107, 2.6 Å from the defect's centre, with bonds to three Si"], "about": "XPS binding energies by ΔSCF in VASP 6.6.1, with plane waves to 420 eV and PAW potentials, in the screened hybrid HSE06, the meta-GGA r²SCAN and the GGA PBEsol, each self-consistent. A binding energy is the total energy with one core electron taken from one atom, less the ground state's, with the atoms held. The valence electrons relax about the hole. The hole is spherical and has no spin, and the other core electrons are frozen, so there are no multiplets, spin–orbit splittings, satellites or widths. The structures were relaxed beforehand in our DFT code's HSE06. The runs have the one k-point (¼, ¼, ¼). The electron leaves the cell, and the hole's periodic images are removed by this study's own solution of Komsa and Pasquarello's model, with the layers' calculated optical permittivities. That leaves a lone hole at its nearest interface, with the thick layer on each side going on for ever, and with any layer of under 8.5 Å between them as it is. No layer has free carriers. The defect has the lowest form that a search found near its site, from starts that were built by rule or proposed by learned potentials. It's named as it was built, and its bonds show what it became. Only a few of the added and near atoms have a hole. Most near ones were picked for a bond to an added atom or for the largest change of their potential in our DFT code, so they aren't typical. Each charge has the spin that a search for lower electronic states found in our DFT code, and keeps it with the hole. Of the charges that stayed at the defect, those given are up to three that HSE06 has lowest as the Fermi level crosses the gap of Si, with the one at its top, and the neutral one of a bare O vacancy. None under −4 was tried, and those over +4 only for some impurities and added protons. The defect's own images are removed by that model too, with static permittivities, and its cell is lined up with the clean stack at the far atoms. Each binding energy is calculated as a difference from the same line in a gas, and put on an absolute scale by the measured O 1s at 539.9 eV in H₂O (as given in Huang, J. Chem. Theory Comput., 20, 7990, 2024). A shift uses no measured value. The valence edge of Si is its bulk's, at the layer's middle in the clean stack, in each functional's own bands, and a crystal's includes spin–orbit coupling. Its distance from this cell's last filled level is our DFT code's, with r²SCAN's for PBEsol. A measurement from the Fermi level is higher by that level's height over the edge. Against measurements, this study's HSE06 values (r²SCAN's at metals) were off on average by 0.32 eV (28.4%) in 55 shifts of atoms at interfaces or defects (with the right sign in 50 of the 51 of 0.3 eV or more), 0.33 eV (12.1%) in 16 shifts between layers (with the right sign in 16 of the 16 of 0.3 eV or more) and 0.42 eV (42% of a typical shift of 1 eV) in 38 lines counted from another element's or from a metal's Fermi level. Our marks are 25% with nine right signs in ten for each of the first two groups, and 0.5 eV for the third. By those, the first misses. Without GeO₂'s values, whose miss led us to change Ge's PAW file, the first group was 0.29 eV (26.6%) off, and the first misses. 49 more measured values have no calculated one. A measured peak's assignment to a bonding is itself often inferred, and some were measured on another shell, as Ga's and Ge's 3d. Of the shifts in the first two groups, O's 12 were 0.50 eV (32.1%) off. As a test of the frozen core, HSE06's shifts between gas molecules were set against all-electron ΔSCF in PySCF: O 1s was, on average over 15 shifts, 0.02 eV (1%) off. Each value is one atom's, in one small model, and atoms of one bonding differ by a few tenths of an eV in a glass. The core is frozen but for the hole."}, {"for": ["25%: interstitial H, 0.4 Å into the amorphous SiO₂ from interface 1: O107, 2.6 Å from the defect's centre, with bonds to three Si"], "about": "XPS binding energies by ΔSCF in VASP 6.6.1, with plane waves to 420 eV and PAW potentials, in the screened hybrid HSE06, the meta-GGA r²SCAN and the GGA PBEsol, each self-consistent. A binding energy is the total energy with one core electron taken from one atom, less the ground state's, with the atoms held. The valence electrons relax about the hole. The hole is spherical and has no spin, and the other core electrons are frozen, so there are no multiplets, spin–orbit splittings, satellites or widths. The structures were relaxed beforehand in our DFT code's HSE06. The runs have the one k-point (¼, ¼, ¼). The electron leaves the cell, and the hole's periodic images are removed by this study's own solution of Komsa and Pasquarello's model, with the layers' calculated optical permittivities. That leaves a lone hole at its nearest interface, with the thick layer on each side going on for ever, and with any layer of under 8.5 Å between them as it is. No layer has free carriers. The defect has the lowest form that a search found near its site, from starts that were built by rule or proposed by learned potentials. It's named as it was built, and its bonds show what it became. Only a few of the added and near atoms have a hole. Most near ones were picked for a bond to an added atom or for the largest change of their potential in our DFT code, so they aren't typical. Each charge has the spin that a search for lower electronic states found in our DFT code, and keeps it with the hole. Of the charges that stayed at the defect, those given are up to three that HSE06 has lowest as the Fermi level crosses the gap of Si₀.₇₅Ge₀.₂₅, with the one at its top, and the neutral one of a bare O vacancy. None under −4 was tried, and those over +4 only for some impurities and added protons. The defect's own images are removed by that model too, with static permittivities, and its cell is lined up with the clean stack at the far atoms. Each binding energy is calculated as a difference from the same line in a gas, and put on an absolute scale by the measured O 1s at 539.9 eV in H₂O (as given in Huang, J. Chem. Theory Comput., 20, 7990, 2024). A shift uses no measured value. The valence edge of Si₀.₇₅Ge₀.₂₅ is its bulk's, at the layer's middle in the clean stack, in each functional's own bands, and a crystal's includes spin–orbit coupling. Its distance from this cell's last filled level is our DFT code's, with r²SCAN's for PBEsol. A measurement from the Fermi level is higher by that level's height over the edge. Against measurements, this study's HSE06 values (r²SCAN's at metals) were off on average by 0.32 eV (28.4%) in 55 shifts of atoms at interfaces or defects (with the right sign in 50 of the 51 of 0.3 eV or more), 0.33 eV (12.1%) in 16 shifts between layers (with the right sign in 16 of the 16 of 0.3 eV or more) and 0.42 eV (42% of a typical shift of 1 eV) in 38 lines counted from another element's or from a metal's Fermi level. Our marks are 25% with nine right signs in ten for each of the first two groups, and 0.5 eV for the third. By those, the first misses. Without GeO₂'s values, whose miss led us to change Ge's PAW file, the first group was 0.29 eV (26.6%) off, and the first misses. 49 more measured values have no calculated one. A measured peak's assignment to a bonding is itself often inferred, and some were measured on another shell, as Ga's and Ge's 3d. Of the shifts in the first two groups, O's 12 were 0.50 eV (32.1%) off. As a test of the frozen core, HSE06's shifts between gas molecules were set against all-electron ΔSCF in PySCF: O 1s was, on average over 15 shifts, 0.02 eV (1%) off. Each value is one atom's, in one small model, and atoms of one bonding differ by a few tenths of an eV in a glass. The core is frozen but for the hole."}, {"for": ["50%: interstitial H, 0.4 Å into the amorphous SiO₂ from interface 1: O107, 2.6 Å from the defect's centre, with bonds to three Si"], "about": "XPS binding energies by ΔSCF in VASP 6.6.1, with plane waves to 420 eV and PAW potentials, in the screened hybrid HSE06, the meta-GGA r²SCAN and the GGA PBEsol, each self-consistent. A binding energy is the total energy with one core electron taken from one atom, less the ground state's, with the atoms held. The valence electrons relax about the hole. The hole is spherical and has no spin, and the other core electrons are frozen, so there are no multiplets, spin–orbit splittings, satellites or widths. The structures were relaxed beforehand in our DFT code's HSE06. The runs have the one k-point (¼, ¼, ¼). The electron leaves the cell, and the hole's periodic images are removed by this study's own solution of Komsa and Pasquarello's model, with the layers' calculated optical permittivities. That leaves a lone hole at its nearest interface, with the thick layer on each side going on for ever, and with any layer of under 8.5 Å between them as it is. No layer has free carriers. The defect has the lowest form that a search found near its site, from starts that were built by rule or proposed by learned potentials. It's named as it was built, and its bonds show what it became. Only a few of the added and near atoms have a hole. Most near ones were picked for a bond to an added atom or for the largest change of their potential in our DFT code, so they aren't typical. Each charge has the spin that a search for lower electronic states found in our DFT code, and keeps it with the hole. Of the charges that stayed at the defect, those given are up to three that HSE06 has lowest as the Fermi level crosses the gap of Si₀.₅Ge₀.₅, with the one at its top, and the neutral one of a bare O vacancy. None under −4 was tried, and those over +4 only for some impurities and added protons. The defect's own images are removed by that model too, with static permittivities, and its cell is lined up with the clean stack at the far atoms. Each binding energy is calculated as a difference from the same line in a gas, and put on an absolute scale by the measured O 1s at 539.9 eV in H₂O (as given in Huang, J. Chem. Theory Comput., 20, 7990, 2024). A shift uses no measured value. The valence edge of Si₀.₅Ge₀.₅ is its bulk's, at the layer's middle in the clean stack, in each functional's own bands, and a crystal's includes spin–orbit coupling. Its distance from this cell's last filled level is our DFT code's, with r²SCAN's for PBEsol. A measurement from the Fermi level is higher by that level's height over the edge. Against measurements, this study's HSE06 values (r²SCAN's at metals) were off on average by 0.32 eV (28.4%) in 55 shifts of atoms at interfaces or defects (with the right sign in 50 of the 51 of 0.3 eV or more), 0.33 eV (12.1%) in 16 shifts between layers (with the right sign in 16 of the 16 of 0.3 eV or more) and 0.42 eV (42% of a typical shift of 1 eV) in 38 lines counted from another element's or from a metal's Fermi level. Our marks are 25% with nine right signs in ten for each of the first two groups, and 0.5 eV for the third. By those, the first misses. Without GeO₂'s values, whose miss led us to change Ge's PAW file, the first group was 0.29 eV (26.6%) off, and the first misses. 49 more measured values have no calculated one. A measured peak's assignment to a bonding is itself often inferred, and some were measured on another shell, as Ga's and Ge's 3d. Of the shifts in the first two groups, O's 12 were 0.50 eV (32.1%) off. As a test of the frozen core, HSE06's shifts between gas molecules were set against all-electron ΔSCF in PySCF: O 1s was, on average over 15 shifts, 0.02 eV (1%) off. Each value is one atom's, in one small model, and atoms of one bonding differ by a few tenths of an eV in a glass. The core is frozen but for the hole."}], "members": [{"member": "0%: interstitial H, 0.5 Å into the amorphous SiO₂ from interface 1: O107, 2.6 Å from the defect's centre, with bonds to three Si", "note": "With the defect in charge +1, 4 bonds beyond the defect's own atoms have formed or broken, so the changes include a rearrangement of the stack.", "HSE06": 2.18, "r²SCAN": 2.13, "PBEsol": 1.94}, {"member": "25%: interstitial H, 0.4 Å into the amorphous SiO₂ from interface 1: O107, 2.6 Å from the defect's centre, with bonds to three Si", "note": "With the defect in charge +1, 4 bonds beyond the defect's own atoms have formed or broken, so the changes include a rearrangement of the stack.", "HSE06": 2.16, "r²SCAN": 2.12, "PBEsol": 1.92}, {"member": "50%: interstitial H, 0.4 Å into the amorphous SiO₂ from interface 1: O107, 2.6 Å from the defect's centre, with bonds to three Si", "note": "With the defect in charge +1, 4 bonds beyond the defect's own atoms have formed or broken, so the changes include a rearrangement of the stack.", "HSE06": 2.14, "r²SCAN": 2.1}], "agreement": {"margin": 0.1, "all methods": {"on_each_member's_sign": {"agree": 3, "disagree": 0}, "on_each_pair's_order": {"agree": 0, "disagree": 0, "too_close_to_tell": 3}}, "r²SCAN against HSE06": {"on_each_member's_sign": {"agree": 3, "disagree": 0}, "on_each_pair's_order": {"agree": 0, "disagree": 0, "too_close_to_tell": 3}, "mean_difference": -0.0433, "mean_absolute_difference_as_percent_of_the_mean_size": 2.0, "mean_absolute_difference_in_changes_between_members_as_percent_of_their_mean_size": null}, "PBEsol against HSE06": {"on_each_member's_sign": {"agree": 2, "disagree": 0}, "on_each_pair's_order": {"agree": 0, "disagree": 0, "too_close_to_tell": 1}, "mean_difference": -0.24, "mean_absolute_difference_as_percent_of_the_mean_size": 11.1, "mean_absolute_difference_in_changes_between_members_as_percent_of_their_mean_size": null}}}, {"quantity": "the change that the defect makes in an atom's Si 2p binding energy, in eV, with the defect in charge +1", "methods_and_checks": [{"for": ["0%: interstitial H, 0.5 Å into the amorphous SiO₂ from interface 1: Si97, bonded to the added H, with bonds to two O, one H and one Si"], "about": "XPS binding energies by ΔSCF in VASP 6.6.1, with plane waves to 420 eV and PAW potentials, in the screened hybrid HSE06, the meta-GGA r²SCAN and the GGA PBEsol, each self-consistent. A binding energy is the total energy with one core electron taken from one atom, less the ground state's, with the atoms held. The valence electrons relax about the hole. The hole is spherical and has no spin, and the other core electrons are frozen, so there are no multiplets, spin–orbit splittings, satellites or widths. The structures were relaxed beforehand in our DFT code's HSE06. The runs have the one k-point (¼, ¼, ¼). The electron leaves the cell, and the hole's periodic images are removed by this study's own solution of Komsa and Pasquarello's model, with the layers' calculated optical permittivities. That leaves a lone hole at its nearest interface, with the thick layer on each side going on for ever, and with any layer of under 8.5 Å between them as it is. No layer has free carriers. The defect has the lowest form that a search found near its site, from starts that were built by rule or proposed by learned potentials. It's named as it was built, and its bonds show what it became. Only a few of the added and near atoms have a hole. Most near ones were picked for a bond to an added atom or for the largest change of their potential in our DFT code, so they aren't typical. Each charge has the spin that a search for lower electronic states found in our DFT code, and keeps it with the hole. Of the charges that stayed at the defect, those given are up to three that HSE06 has lowest as the Fermi level crosses the gap of Si, with the one at its top, and the neutral one of a bare O vacancy. None under −4 was tried, and those over +4 only for some impurities and added protons. The defect's own images are removed by that model too, with static permittivities, and its cell is lined up with the clean stack at the far atoms. Each binding energy is calculated as a difference from the same line in a gas, and put on an absolute scale by the measured Si 2p at 107.3 eV in SiH₄ (as given in Ozaki, arXiv:1607.05544, 2016). A shift uses no measured value. The valence edge of Si is its bulk's, at the layer's middle in the clean stack, in each functional's own bands, and a crystal's includes spin–orbit coupling. Its distance from this cell's last filled level is our DFT code's, with r²SCAN's for PBEsol. A measurement from the Fermi level is higher by that level's height over the edge. Against measurements, this study's HSE06 values (r²SCAN's at metals) were off on average by 0.32 eV (28.4%) in 55 shifts of atoms at interfaces or defects (with the right sign in 50 of the 51 of 0.3 eV or more), 0.33 eV (12.1%) in 16 shifts between layers (with the right sign in 16 of the 16 of 0.3 eV or more) and 0.42 eV (42% of a typical shift of 1 eV) in 38 lines counted from another element's or from a metal's Fermi level. Our marks are 25% with nine right signs in ten for each of the first two groups, and 0.5 eV for the third. By those, the first misses. Without GeO₂'s values, whose miss led us to change Ge's PAW file, the first group was 0.29 eV (26.6%) off, and the first misses. 49 more measured values have no calculated one. A measured peak's assignment to a bonding is itself often inferred, and some were measured on another shell, as Ga's and Ge's 3d. Of the shifts in the first two groups, Si's 36 were 0.20 eV (10.8%) off. As a test of the frozen core, HSE06's shifts between gas molecules were set against all-electron ΔSCF in PySCF: Si 2p was, on average over 5 shifts, 0.26 eV (12%) too large. Each value is one atom's, in one small model, and atoms of one bonding differ by a few tenths of an eV in a glass. The core is frozen but for the hole."}, {"for": ["25%: interstitial H, 0.4 Å into the amorphous SiO₂ from interface 1: Si97, bonded to the added H, with bonds to two O, one H and one Si"], "about": "XPS binding energies by ΔSCF in VASP 6.6.1, with plane waves to 420 eV and PAW potentials, in the screened hybrid HSE06, the meta-GGA r²SCAN and the GGA PBEsol, each self-consistent. A binding energy is the total energy with one core electron taken from one atom, less the ground state's, with the atoms held. The valence electrons relax about the hole. The hole is spherical and has no spin, and the other core electrons are frozen, so there are no multiplets, spin–orbit splittings, satellites or widths. The structures were relaxed beforehand in our DFT code's HSE06. The runs have the one k-point (¼, ¼, ¼). The electron leaves the cell, and the hole's periodic images are removed by this study's own solution of Komsa and Pasquarello's model, with the layers' calculated optical permittivities. That leaves a lone hole at its nearest interface, with the thick layer on each side going on for ever, and with any layer of under 8.5 Å between them as it is. No layer has free carriers. The defect has the lowest form that a search found near its site, from starts that were built by rule or proposed by learned potentials. It's named as it was built, and its bonds show what it became. Only a few of the added and near atoms have a hole. Most near ones were picked for a bond to an added atom or for the largest change of their potential in our DFT code, so they aren't typical. Each charge has the spin that a search for lower electronic states found in our DFT code, and keeps it with the hole. Of the charges that stayed at the defect, those given are up to three that HSE06 has lowest as the Fermi level crosses the gap of Si₀.₇₅Ge₀.₂₅, with the one at its top, and the neutral one of a bare O vacancy. None under −4 was tried, and those over +4 only for some impurities and added protons. The defect's own images are removed by that model too, with static permittivities, and its cell is lined up with the clean stack at the far atoms. Each binding energy is calculated as a difference from the same line in a gas, and put on an absolute scale by the measured Si 2p at 107.3 eV in SiH₄ (as given in Ozaki, arXiv:1607.05544, 2016). A shift uses no measured value. The valence edge of Si₀.₇₅Ge₀.₂₅ is its bulk's, at the layer's middle in the clean stack, in each functional's own bands, and a crystal's includes spin–orbit coupling. Its distance from this cell's last filled level is our DFT code's, with r²SCAN's for PBEsol. A measurement from the Fermi level is higher by that level's height over the edge. Against measurements, this study's HSE06 values (r²SCAN's at metals) were off on average by 0.32 eV (28.4%) in 55 shifts of atoms at interfaces or defects (with the right sign in 50 of the 51 of 0.3 eV or more), 0.33 eV (12.1%) in 16 shifts between layers (with the right sign in 16 of the 16 of 0.3 eV or more) and 0.42 eV (42% of a typical shift of 1 eV) in 38 lines counted from another element's or from a metal's Fermi level. Our marks are 25% with nine right signs in ten for each of the first two groups, and 0.5 eV for the third. By those, the first misses. Without GeO₂'s values, whose miss led us to change Ge's PAW file, the first group was 0.29 eV (26.6%) off, and the first misses. 49 more measured values have no calculated one. A measured peak's assignment to a bonding is itself often inferred, and some were measured on another shell, as Ga's and Ge's 3d. Of the shifts in the first two groups, Si's 36 were 0.20 eV (10.8%) off. As a test of the frozen core, HSE06's shifts between gas molecules were set against all-electron ΔSCF in PySCF: Si 2p was, on average over 5 shifts, 0.26 eV (12%) too large. Each value is one atom's, in one small model, and atoms of one bonding differ by a few tenths of an eV in a glass. The core is frozen but for the hole."}, {"for": ["50%: interstitial H, 0.4 Å into the amorphous SiO₂ from interface 1: Si97, bonded to the added H, with bonds to two O, one H and one Si"], "about": "XPS binding energies by ΔSCF in VASP 6.6.1, with plane waves to 420 eV and PAW potentials, in the screened hybrid HSE06, the meta-GGA r²SCAN and the GGA PBEsol, each self-consistent. A binding energy is the total energy with one core electron taken from one atom, less the ground state's, with the atoms held. The valence electrons relax about the hole. The hole is spherical and has no spin, and the other core electrons are frozen, so there are no multiplets, spin–orbit splittings, satellites or widths. The structures were relaxed beforehand in our DFT code's HSE06. The runs have the one k-point (¼, ¼, ¼). The electron leaves the cell, and the hole's periodic images are removed by this study's own solution of Komsa and Pasquarello's model, with the layers' calculated optical permittivities. That leaves a lone hole at its nearest interface, with the thick layer on each side going on for ever, and with any layer of under 8.5 Å between them as it is. No layer has free carriers. The defect has the lowest form that a search found near its site, from starts that were built by rule or proposed by learned potentials. It's named as it was built, and its bonds show what it became. Only a few of the added and near atoms have a hole. Most near ones were picked for a bond to an added atom or for the largest change of their potential in our DFT code, so they aren't typical. Each charge has the spin that a search for lower electronic states found in our DFT code, and keeps it with the hole. Of the charges that stayed at the defect, those given are up to three that HSE06 has lowest as the Fermi level crosses the gap of Si₀.₅Ge₀.₅, with the one at its top, and the neutral one of a bare O vacancy. None under −4 was tried, and those over +4 only for some impurities and added protons. The defect's own images are removed by that model too, with static permittivities, and its cell is lined up with the clean stack at the far atoms. Each binding energy is calculated as a difference from the same line in a gas, and put on an absolute scale by the measured Si 2p at 107.3 eV in SiH₄ (as given in Ozaki, arXiv:1607.05544, 2016). A shift uses no measured value. The valence edge of Si₀.₅Ge₀.₅ is its bulk's, at the layer's middle in the clean stack, in each functional's own bands, and a crystal's includes spin–orbit coupling. Its distance from this cell's last filled level is our DFT code's, with r²SCAN's for PBEsol. A measurement from the Fermi level is higher by that level's height over the edge. Against measurements, this study's HSE06 values (r²SCAN's at metals) were off on average by 0.32 eV (28.4%) in 55 shifts of atoms at interfaces or defects (with the right sign in 50 of the 51 of 0.3 eV or more), 0.33 eV (12.1%) in 16 shifts between layers (with the right sign in 16 of the 16 of 0.3 eV or more) and 0.42 eV (42% of a typical shift of 1 eV) in 38 lines counted from another element's or from a metal's Fermi level. Our marks are 25% with nine right signs in ten for each of the first two groups, and 0.5 eV for the third. By those, the first misses. Without GeO₂'s values, whose miss led us to change Ge's PAW file, the first group was 0.29 eV (26.6%) off, and the first misses. 49 more measured values have no calculated one. A measured peak's assignment to a bonding is itself often inferred, and some were measured on another shell, as Ga's and Ge's 3d. Of the shifts in the first two groups, Si's 36 were 0.20 eV (10.8%) off. As a test of the frozen core, HSE06's shifts between gas molecules were set against all-electron ΔSCF in PySCF: Si 2p was, on average over 5 shifts, 0.26 eV (12%) too large. Each value is one atom's, in one small model, and atoms of one bonding differ by a few tenths of an eV in a glass. The core is frozen but for the hole."}], "members": [{"member": "0%: interstitial H, 0.5 Å into the amorphous SiO₂ from interface 1: Si97, bonded to the added H, with bonds to two O, one H and one Si", "note": "With the defect in charge +1, 4 bonds beyond the defect's own atoms have formed or broken, so the changes include a rearrangement of the stack.", "HSE06": 0.65, "r²SCAN": 0.6, "PBEsol": 0.5}, {"member": "25%: interstitial H, 0.4 Å into the amorphous SiO₂ from interface 1: Si97, bonded to the added H, with bonds to two O, one H and one Si", "note": "With the defect in charge +1, 4 bonds beyond the defect's own atoms have formed or broken, so the changes include a rearrangement of the stack.", "HSE06": 0.64, "r²SCAN": 0.59, "PBEsol": 0.47}, {"member": "50%: interstitial H, 0.4 Å into the amorphous SiO₂ from interface 1: Si97, bonded to the added H, with bonds to two O, one H and one Si", "note": "With the defect in charge +1, 4 bonds beyond the defect's own atoms have formed or broken, so the changes include a rearrangement of the stack.", "HSE06": 0.63, "r²SCAN": 0.57}], "agreement": {"margin": 0.1, "all methods": {"on_each_member's_sign": {"agree": 3, "disagree": 0}, "on_each_pair's_order": {"agree": 0, "disagree": 0, "too_close_to_tell": 3}}, "r²SCAN against HSE06": {"on_each_member's_sign": {"agree": 3, "disagree": 0}, "on_each_pair's_order": {"agree": 0, "disagree": 0, "too_close_to_tell": 3}, "mean_difference": -0.0533, "mean_absolute_difference_as_percent_of_the_mean_size": 8.3, "mean_absolute_difference_in_changes_between_members_as_percent_of_their_mean_size": null}, "PBEsol against HSE06": {"on_each_member's_sign": {"agree": 2, "disagree": 0}, "on_each_pair's_order": {"agree": 0, "disagree": 0, "too_close_to_tell": 1}, "mean_difference": -0.16, "mean_absolute_difference_as_percent_of_the_mean_size": 24.8, "mean_absolute_difference_in_changes_between_members_as_percent_of_their_mean_size": null}}}, {"quantity": "the change that the defect makes in an atom's O 1s binding energy, in eV, with the defect in charge 0", "methods_and_checks": [{"for": ["0%: interstitial H, 0.6 Å into the amorphous SiO₂ from interface 1: O107, 2.5 Å from the defect's centre, with bonds to two Si"], "about": "XPS binding energies by ΔSCF in VASP 6.6.1, with plane waves to 420 eV and PAW potentials, in the screened hybrid HSE06, the meta-GGA r²SCAN and the GGA PBEsol, each self-consistent. A binding energy is the total energy with one core electron taken from one atom, less the ground state's, with the atoms held. The valence electrons relax about the hole. The hole is spherical and has no spin, and the other core electrons are frozen, so there are no multiplets, spin–orbit splittings, satellites or widths. The structures were relaxed beforehand in our DFT code's HSE06. The runs have the one k-point (¼, ¼, ¼). The electron leaves the cell, and the hole's periodic images are removed by this study's own solution of Komsa and Pasquarello's model, with the layers' calculated optical permittivities. That leaves a lone hole at its nearest interface, with the thick layer on each side going on for ever, and with any layer of under 8.5 Å between them as it is. No layer has free carriers. The defect has the lowest form that a search found near its site, from starts that were built by rule or proposed by learned potentials. It's named as it was built, and its bonds show what it became. Only a few of the added and near atoms have a hole. Most near ones were picked for a bond to an added atom or for the largest change of their potential in our DFT code, so they aren't typical. Each charge has the spin that a search for lower electronic states found in our DFT code, and keeps it with the hole. Of the charges that stayed at the defect, those given are up to three that HSE06 has lowest as the Fermi level crosses the gap of Si, with the one at its top, and the neutral one of a bare O vacancy. None under −4 was tried, and those over +4 only for some impurities and added protons. The defect's own images are removed by that model too, with static permittivities, and its cell is lined up with the clean stack at the far atoms. Each binding energy is calculated as a difference from the same line in a gas, and put on an absolute scale by the measured O 1s at 539.9 eV in H₂O (as given in Huang, J. Chem. Theory Comput., 20, 7990, 2024). A shift uses no measured value. The valence edge of Si is its bulk's, at the layer's middle in the clean stack, in each functional's own bands, and a crystal's includes spin–orbit coupling. Its distance from this cell's last filled level is our DFT code's, with r²SCAN's for PBEsol. A measurement from the Fermi level is higher by that level's height over the edge. Against measurements, this study's HSE06 values (r²SCAN's at metals) were off on average by 0.32 eV (28.4%) in 55 shifts of atoms at interfaces or defects (with the right sign in 50 of the 51 of 0.3 eV or more), 0.33 eV (12.1%) in 16 shifts between layers (with the right sign in 16 of the 16 of 0.3 eV or more) and 0.42 eV (42% of a typical shift of 1 eV) in 38 lines counted from another element's or from a metal's Fermi level. Our marks are 25% with nine right signs in ten for each of the first two groups, and 0.5 eV for the third. By those, the first misses. Without GeO₂'s values, whose miss led us to change Ge's PAW file, the first group was 0.29 eV (26.6%) off, and the first misses. 49 more measured values have no calculated one. A measured peak's assignment to a bonding is itself often inferred, and some were measured on another shell, as Ga's and Ge's 3d. Of the shifts in the first two groups, O's 12 were 0.50 eV (32.1%) off. As a test of the frozen core, HSE06's shifts between gas molecules were set against all-electron ΔSCF in PySCF: O 1s was, on average over 15 shifts, 0.02 eV (1%) off. Each value is one atom's, in one small model, and atoms of one bonding differ by a few tenths of an eV in a glass. The core is frozen but for the hole."}, {"for": ["25%: interstitial H, 0.6 Å into the amorphous SiO₂ from interface 1: O107, 2.5 Å from the defect's centre, with bonds to two Si"], "about": "XPS binding energies by ΔSCF in VASP 6.6.1, with plane waves to 420 eV and PAW potentials, in the screened hybrid HSE06, the meta-GGA r²SCAN and the GGA PBEsol, each self-consistent. A binding energy is the total energy with one core electron taken from one atom, less the ground state's, with the atoms held. The valence electrons relax about the hole. The hole is spherical and has no spin, and the other core electrons are frozen, so there are no multiplets, spin–orbit splittings, satellites or widths. The structures were relaxed beforehand in our DFT code's HSE06. The runs have the one k-point (¼, ¼, ¼). The electron leaves the cell, and the hole's periodic images are removed by this study's own solution of Komsa and Pasquarello's model, with the layers' calculated optical permittivities. That leaves a lone hole at its nearest interface, with the thick layer on each side going on for ever, and with any layer of under 8.5 Å between them as it is. No layer has free carriers. The defect has the lowest form that a search found near its site, from starts that were built by rule or proposed by learned potentials. It's named as it was built, and its bonds show what it became. Only a few of the added and near atoms have a hole. Most near ones were picked for a bond to an added atom or for the largest change of their potential in our DFT code, so they aren't typical. Each charge has the spin that a search for lower electronic states found in our DFT code, and keeps it with the hole. Of the charges that stayed at the defect, those given are up to three that HSE06 has lowest as the Fermi level crosses the gap of Si₀.₇₅Ge₀.₂₅, with the one at its top, and the neutral one of a bare O vacancy. None under −4 was tried, and those over +4 only for some impurities and added protons. The defect's own images are removed by that model too, with static permittivities, and its cell is lined up with the clean stack at the far atoms. Each binding energy is calculated as a difference from the same line in a gas, and put on an absolute scale by the measured O 1s at 539.9 eV in H₂O (as given in Huang, J. Chem. Theory Comput., 20, 7990, 2024). A shift uses no measured value. The valence edge of Si₀.₇₅Ge₀.₂₅ is its bulk's, at the layer's middle in the clean stack, in each functional's own bands, and a crystal's includes spin–orbit coupling. Its distance from this cell's last filled level is our DFT code's, with r²SCAN's for PBEsol. A measurement from the Fermi level is higher by that level's height over the edge. Against measurements, this study's HSE06 values (r²SCAN's at metals) were off on average by 0.32 eV (28.4%) in 55 shifts of atoms at interfaces or defects (with the right sign in 50 of the 51 of 0.3 eV or more), 0.33 eV (12.1%) in 16 shifts between layers (with the right sign in 16 of the 16 of 0.3 eV or more) and 0.42 eV (42% of a typical shift of 1 eV) in 38 lines counted from another element's or from a metal's Fermi level. Our marks are 25% with nine right signs in ten for each of the first two groups, and 0.5 eV for the third. By those, the first misses. Without GeO₂'s values, whose miss led us to change Ge's PAW file, the first group was 0.29 eV (26.6%) off, and the first misses. 49 more measured values have no calculated one. A measured peak's assignment to a bonding is itself often inferred, and some were measured on another shell, as Ga's and Ge's 3d. Of the shifts in the first two groups, O's 12 were 0.50 eV (32.1%) off. As a test of the frozen core, HSE06's shifts between gas molecules were set against all-electron ΔSCF in PySCF: O 1s was, on average over 15 shifts, 0.02 eV (1%) off. Each value is one atom's, in one small model, and atoms of one bonding differ by a few tenths of an eV in a glass. The core is frozen but for the hole."}, {"for": ["50%: interstitial H, 0.6 Å into the amorphous SiO₂ from interface 1: O107, 2.5 Å from the defect's centre, with bonds to two Si"], "about": "XPS binding energies by ΔSCF in VASP 6.6.1, with plane waves to 420 eV and PAW potentials, in the screened hybrid HSE06, the meta-GGA r²SCAN and the GGA PBEsol, each self-consistent. A binding energy is the total energy with one core electron taken from one atom, less the ground state's, with the atoms held. The valence electrons relax about the hole. The hole is spherical and has no spin, and the other core electrons are frozen, so there are no multiplets, spin–orbit splittings, satellites or widths. The structures were relaxed beforehand in our DFT code's HSE06. The runs have the one k-point (¼, ¼, ¼). The electron leaves the cell, and the hole's periodic images are removed by this study's own solution of Komsa and Pasquarello's model, with the layers' calculated optical permittivities. That leaves a lone hole at its nearest interface, with the thick layer on each side going on for ever, and with any layer of under 8.5 Å between them as it is. No layer has free carriers. The defect has the lowest form that a search found near its site, from starts that were built by rule or proposed by learned potentials. It's named as it was built, and its bonds show what it became. Only a few of the added and near atoms have a hole. Most near ones were picked for a bond to an added atom or for the largest change of their potential in our DFT code, so they aren't typical. Each charge has the spin that a search for lower electronic states found in our DFT code, and keeps it with the hole. Of the charges that stayed at the defect, those given are up to three that HSE06 has lowest as the Fermi level crosses the gap of Si₀.₅Ge₀.₅, with the one at its top, and the neutral one of a bare O vacancy. None under −4 was tried, and those over +4 only for some impurities and added protons. The defect's own images are removed by that model too, with static permittivities, and its cell is lined up with the clean stack at the far atoms. Each binding energy is calculated as a difference from the same line in a gas, and put on an absolute scale by the measured O 1s at 539.9 eV in H₂O (as given in Huang, J. Chem. Theory Comput., 20, 7990, 2024). A shift uses no measured value. The valence edge of Si₀.₅Ge₀.₅ is its bulk's, at the layer's middle in the clean stack, in each functional's own bands, and a crystal's includes spin–orbit coupling. Its distance from this cell's last filled level is our DFT code's, with r²SCAN's for PBEsol. A measurement from the Fermi level is higher by that level's height over the edge. Against measurements, this study's HSE06 values (r²SCAN's at metals) were off on average by 0.32 eV (28.4%) in 55 shifts of atoms at interfaces or defects (with the right sign in 50 of the 51 of 0.3 eV or more), 0.33 eV (12.1%) in 16 shifts between layers (with the right sign in 16 of the 16 of 0.3 eV or more) and 0.42 eV (42% of a typical shift of 1 eV) in 38 lines counted from another element's or from a metal's Fermi level. Our marks are 25% with nine right signs in ten for each of the first two groups, and 0.5 eV for the third. By those, the first misses. Without GeO₂'s values, whose miss led us to change Ge's PAW file, the first group was 0.29 eV (26.6%) off, and the first misses. 49 more measured values have no calculated one. A measured peak's assignment to a bonding is itself often inferred, and some were measured on another shell, as Ga's and Ge's 3d. Of the shifts in the first two groups, O's 12 were 0.50 eV (32.1%) off. As a test of the frozen core, HSE06's shifts between gas molecules were set against all-electron ΔSCF in PySCF: O 1s was, on average over 15 shifts, 0.02 eV (1%) off. Each value is one atom's, in one small model, and atoms of one bonding differ by a few tenths of an eV in a glass. The core is frozen but for the hole."}], "members": [{"member": "0%: interstitial H, 0.6 Å into the amorphous SiO₂ from interface 1: O107, 2.5 Å from the defect's centre, with bonds to two Si", "note": "With the defect in charge 0, 5 bonds beyond the defect's own atoms have formed or broken, so the changes include a rearrangement of the stack.", "HSE06": 0.29, "r²SCAN": 0.3, "PBEsol": 0.29}, {"member": "25%: interstitial H, 0.6 Å into the amorphous SiO₂ from interface 1: O107, 2.5 Å from the defect's centre, with bonds to two Si", "note": "With the defect in charge 0, 5 bonds beyond the defect's own atoms have formed or broken, so the changes include a rearrangement of the stack.", "HSE06": 0.29, "r²SCAN": 0.3, "PBEsol": 0.29}, {"member": "50%: interstitial H, 0.6 Å into the amorphous SiO₂ from interface 1: O107, 2.5 Å from the defect's centre, with bonds to two Si", "note": "With the defect in charge 0, 5 bonds beyond the defect's own atoms have formed or broken, so the changes include a rearrangement of the stack.", "HSE06": 0.27, "r²SCAN": 0.28, "PBEsol": 0.26}], "agreement": {"margin": 0.1, "all methods": {"on_each_member's_sign": {"agree": 3, "disagree": 0}, "on_each_pair's_order": {"agree": 0, "disagree": 0, "too_close_to_tell": 3}}, "r²SCAN against HSE06": {"on_each_member's_sign": {"agree": 3, "disagree": 0}, "on_each_pair's_order": {"agree": 0, "disagree": 0, "too_close_to_tell": 3}, "mean_difference": 0.01, "mean_absolute_difference_as_percent_of_the_mean_size": 3.5, "mean_absolute_difference_in_changes_between_members_as_percent_of_their_mean_size": null}, "PBEsol against HSE06": {"on_each_member's_sign": {"agree": 3, "disagree": 0}, "on_each_pair's_order": {"agree": 0, "disagree": 0, "too_close_to_tell": 3}, "mean_difference": -0.00333, "mean_absolute_difference_as_percent_of_the_mean_size": 1.2, "mean_absolute_difference_in_changes_between_members_as_percent_of_their_mean_size": null}}}, {"quantity": "the change that the defect makes in an atom's Si 2p binding energy, in eV, with the defect in charge 0", "methods_and_checks": [{"for": ["0%: interstitial H, 0.6 Å into the amorphous SiO₂ from interface 1: Si97, bonded to the added H, with bonds to two O, one H and one Si"], "about": "XPS binding energies by ΔSCF in VASP 6.6.1, with plane waves to 420 eV and PAW potentials, in the screened hybrid HSE06, the meta-GGA r²SCAN and the GGA PBEsol, each self-consistent. A binding energy is the total energy with one core electron taken from one atom, less the ground state's, with the atoms held. The valence electrons relax about the hole. The hole is spherical and has no spin, and the other core electrons are frozen, so there are no multiplets, spin–orbit splittings, satellites or widths. The structures were relaxed beforehand in our DFT code's HSE06. The runs have the one k-point (¼, ¼, ¼). The electron leaves the cell, and the hole's periodic images are removed by this study's own solution of Komsa and Pasquarello's model, with the layers' calculated optical permittivities. That leaves a lone hole at its nearest interface, with the thick layer on each side going on for ever, and with any layer of under 8.5 Å between them as it is. No layer has free carriers. The defect has the lowest form that a search found near its site, from starts that were built by rule or proposed by learned potentials. It's named as it was built, and its bonds show what it became. Only a few of the added and near atoms have a hole. Most near ones were picked for a bond to an added atom or for the largest change of their potential in our DFT code, so they aren't typical. Each charge has the spin that a search for lower electronic states found in our DFT code, and keeps it with the hole. Of the charges that stayed at the defect, those given are up to three that HSE06 has lowest as the Fermi level crosses the gap of Si, with the one at its top, and the neutral one of a bare O vacancy. None under −4 was tried, and those over +4 only for some impurities and added protons. The defect's own images are removed by that model too, with static permittivities, and its cell is lined up with the clean stack at the far atoms. Each binding energy is calculated as a difference from the same line in a gas, and put on an absolute scale by the measured Si 2p at 107.3 eV in SiH₄ (as given in Ozaki, arXiv:1607.05544, 2016). A shift uses no measured value. The valence edge of Si is its bulk's, at the layer's middle in the clean stack, in each functional's own bands, and a crystal's includes spin–orbit coupling. Its distance from this cell's last filled level is our DFT code's, with r²SCAN's for PBEsol. A measurement from the Fermi level is higher by that level's height over the edge. Against measurements, this study's HSE06 values (r²SCAN's at metals) were off on average by 0.32 eV (28.4%) in 55 shifts of atoms at interfaces or defects (with the right sign in 50 of the 51 of 0.3 eV or more), 0.33 eV (12.1%) in 16 shifts between layers (with the right sign in 16 of the 16 of 0.3 eV or more) and 0.42 eV (42% of a typical shift of 1 eV) in 38 lines counted from another element's or from a metal's Fermi level. Our marks are 25% with nine right signs in ten for each of the first two groups, and 0.5 eV for the third. By those, the first misses. Without GeO₂'s values, whose miss led us to change Ge's PAW file, the first group was 0.29 eV (26.6%) off, and the first misses. 49 more measured values have no calculated one. A measured peak's assignment to a bonding is itself often inferred, and some were measured on another shell, as Ga's and Ge's 3d. Of the shifts in the first two groups, Si's 36 were 0.20 eV (10.8%) off. As a test of the frozen core, HSE06's shifts between gas molecules were set against all-electron ΔSCF in PySCF: Si 2p was, on average over 5 shifts, 0.26 eV (12%) too large. Each value is one atom's, in one small model, and atoms of one bonding differ by a few tenths of an eV in a glass. The core is frozen but for the hole."}, {"for": ["25%: interstitial H, 0.6 Å into the amorphous SiO₂ from interface 1: Si97, bonded to the added H, with bonds to two O, one H and one Si"], "about": "XPS binding energies by ΔSCF in VASP 6.6.1, with plane waves to 420 eV and PAW potentials, in the screened hybrid HSE06, the meta-GGA r²SCAN and the GGA PBEsol, each self-consistent. A binding energy is the total energy with one core electron taken from one atom, less the ground state's, with the atoms held. The valence electrons relax about the hole. The hole is spherical and has no spin, and the other core electrons are frozen, so there are no multiplets, spin–orbit splittings, satellites or widths. The structures were relaxed beforehand in our DFT code's HSE06. The runs have the one k-point (¼, ¼, ¼). The electron leaves the cell, and the hole's periodic images are removed by this study's own solution of Komsa and Pasquarello's model, with the layers' calculated optical permittivities. That leaves a lone hole at its nearest interface, with the thick layer on each side going on for ever, and with any layer of under 8.5 Å between them as it is. No layer has free carriers. The defect has the lowest form that a search found near its site, from starts that were built by rule or proposed by learned potentials. It's named as it was built, and its bonds show what it became. Only a few of the added and near atoms have a hole. Most near ones were picked for a bond to an added atom or for the largest change of their potential in our DFT code, so they aren't typical. Each charge has the spin that a search for lower electronic states found in our DFT code, and keeps it with the hole. Of the charges that stayed at the defect, those given are up to three that HSE06 has lowest as the Fermi level crosses the gap of Si₀.₇₅Ge₀.₂₅, with the one at its top, and the neutral one of a bare O vacancy. None under −4 was tried, and those over +4 only for some impurities and added protons. The defect's own images are removed by that model too, with static permittivities, and its cell is lined up with the clean stack at the far atoms. Each binding energy is calculated as a difference from the same line in a gas, and put on an absolute scale by the measured Si 2p at 107.3 eV in SiH₄ (as given in Ozaki, arXiv:1607.05544, 2016). A shift uses no measured value. The valence edge of Si₀.₇₅Ge₀.₂₅ is its bulk's, at the layer's middle in the clean stack, in each functional's own bands, and a crystal's includes spin–orbit coupling. Its distance from this cell's last filled level is our DFT code's, with r²SCAN's for PBEsol. A measurement from the Fermi level is higher by that level's height over the edge. Against measurements, this study's HSE06 values (r²SCAN's at metals) were off on average by 0.32 eV (28.4%) in 55 shifts of atoms at interfaces or defects (with the right sign in 50 of the 51 of 0.3 eV or more), 0.33 eV (12.1%) in 16 shifts between layers (with the right sign in 16 of the 16 of 0.3 eV or more) and 0.42 eV (42% of a typical shift of 1 eV) in 38 lines counted from another element's or from a metal's Fermi level. Our marks are 25% with nine right signs in ten for each of the first two groups, and 0.5 eV for the third. By those, the first misses. Without GeO₂'s values, whose miss led us to change Ge's PAW file, the first group was 0.29 eV (26.6%) off, and the first misses. 49 more measured values have no calculated one. A measured peak's assignment to a bonding is itself often inferred, and some were measured on another shell, as Ga's and Ge's 3d. Of the shifts in the first two groups, Si's 36 were 0.20 eV (10.8%) off. As a test of the frozen core, HSE06's shifts between gas molecules were set against all-electron ΔSCF in PySCF: Si 2p was, on average over 5 shifts, 0.26 eV (12%) too large. Each value is one atom's, in one small model, and atoms of one bonding differ by a few tenths of an eV in a glass. The core is frozen but for the hole."}, {"for": ["50%: interstitial H, 0.6 Å into the amorphous SiO₂ from interface 1: Si97, bonded to the added H, with bonds to two O, one H and one Si"], "about": "XPS binding energies by ΔSCF in VASP 6.6.1, with plane waves to 420 eV and PAW potentials, in the screened hybrid HSE06, the meta-GGA r²SCAN and the GGA PBEsol, each self-consistent. A binding energy is the total energy with one core electron taken from one atom, less the ground state's, with the atoms held. The valence electrons relax about the hole. The hole is spherical and has no spin, and the other core electrons are frozen, so there are no multiplets, spin–orbit splittings, satellites or widths. The structures were relaxed beforehand in our DFT code's HSE06. The runs have the one k-point (¼, ¼, ¼). The electron leaves the cell, and the hole's periodic images are removed by this study's own solution of Komsa and Pasquarello's model, with the layers' calculated optical permittivities. That leaves a lone hole at its nearest interface, with the thick layer on each side going on for ever, and with any layer of under 8.5 Å between them as it is. No layer has free carriers. The defect has the lowest form that a search found near its site, from starts that were built by rule or proposed by learned potentials. It's named as it was built, and its bonds show what it became. Only a few of the added and near atoms have a hole. Most near ones were picked for a bond to an added atom or for the largest change of their potential in our DFT code, so they aren't typical. Each charge has the spin that a search for lower electronic states found in our DFT code, and keeps it with the hole. Of the charges that stayed at the defect, those given are up to three that HSE06 has lowest as the Fermi level crosses the gap of Si₀.₅Ge₀.₅, with the one at its top, and the neutral one of a bare O vacancy. None under −4 was tried, and those over +4 only for some impurities and added protons. The defect's own images are removed by that model too, with static permittivities, and its cell is lined up with the clean stack at the far atoms. Each binding energy is calculated as a difference from the same line in a gas, and put on an absolute scale by the measured Si 2p at 107.3 eV in SiH₄ (as given in Ozaki, arXiv:1607.05544, 2016). A shift uses no measured value. The valence edge of Si₀.₅Ge₀.₅ is its bulk's, at the layer's middle in the clean stack, in each functional's own bands, and a crystal's includes spin–orbit coupling. Its distance from this cell's last filled level is our DFT code's, with r²SCAN's for PBEsol. A measurement from the Fermi level is higher by that level's height over the edge. Against measurements, this study's HSE06 values (r²SCAN's at metals) were off on average by 0.32 eV (28.4%) in 55 shifts of atoms at interfaces or defects (with the right sign in 50 of the 51 of 0.3 eV or more), 0.33 eV (12.1%) in 16 shifts between layers (with the right sign in 16 of the 16 of 0.3 eV or more) and 0.42 eV (42% of a typical shift of 1 eV) in 38 lines counted from another element's or from a metal's Fermi level. Our marks are 25% with nine right signs in ten for each of the first two groups, and 0.5 eV for the third. By those, the first misses. Without GeO₂'s values, whose miss led us to change Ge's PAW file, the first group was 0.29 eV (26.6%) off, and the first misses. 49 more measured values have no calculated one. A measured peak's assignment to a bonding is itself often inferred, and some were measured on another shell, as Ga's and Ge's 3d. Of the shifts in the first two groups, Si's 36 were 0.20 eV (10.8%) off. As a test of the frozen core, HSE06's shifts between gas molecules were set against all-electron ΔSCF in PySCF: Si 2p was, on average over 5 shifts, 0.26 eV (12%) too large. Each value is one atom's, in one small model, and atoms of one bonding differ by a few tenths of an eV in a glass. The core is frozen but for the hole."}], "members": [{"member": "0%: interstitial H, 0.6 Å into the amorphous SiO₂ from interface 1: Si97, bonded to the added H, with bonds to two O, one H and one Si", "note": "With the defect in charge 0, 5 bonds beyond the defect's own atoms have formed or broken, so the changes include a rearrangement of the stack.", "HSE06": -0.27, "r²SCAN": -0.27, "PBEsol": -0.26}, {"member": "25%: interstitial H, 0.6 Å into the amorphous SiO₂ from interface 1: Si97, bonded to the added H, with bonds to two O, one H and one Si", "note": "With the defect in charge 0, 5 bonds beyond the defect's own atoms have formed or broken, so the changes include a rearrangement of the stack.", "HSE06": -0.26, "r²SCAN": -0.26, "PBEsol": -0.25}, {"member": "50%: interstitial H, 0.6 Å into the amorphous SiO₂ from interface 1: Si97, bonded to the added H, with bonds to two O, one H and one Si", "note": "With the defect in charge 0, 5 bonds beyond the defect's own atoms have formed or broken, so the changes include a rearrangement of the stack.", "HSE06": -0.26, "r²SCAN": -0.27, "PBEsol": -0.25}], "agreement": {"margin": 0.1, "all methods": {"on_each_member's_sign": {"agree": 3, "disagree": 0}, "on_each_pair's_order": {"agree": 0, "disagree": 0, "too_close_to_tell": 3}}, "r²SCAN against HSE06": {"on_each_member's_sign": {"agree": 3, "disagree": 0}, "on_each_pair's_order": {"agree": 0, "disagree": 0, "too_close_to_tell": 3}, "mean_difference": -0.00333, "mean_absolute_difference_as_percent_of_the_mean_size": 1.3, "mean_absolute_difference_in_changes_between_members_as_percent_of_their_mean_size": null}, "PBEsol against HSE06": {"on_each_member's_sign": {"agree": 3, "disagree": 0}, "on_each_pair's_order": {"agree": 0, "disagree": 0, "too_close_to_tell": 3}, "mean_difference": 0.01, "mean_absolute_difference_as_percent_of_the_mean_size": 3.8, "mean_absolute_difference_in_changes_between_members_as_percent_of_their_mean_size": null}}}]}